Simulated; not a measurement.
{"formula": "C4H12Cl2CuN20", "space_group": "P4nc", "property": "refractive index and optical absorption", "method": {"name": "r²SCAN+rVV10 by independent particles, moved to HSE06's gap, without excitons, local fields, phonons or spin–orbit coupling", "program": "dft", "known_error": "We have no test on magnets, and in our tests on 54 other crystals with direct gaps over 1.2 eV, it missed the refractive index measured below the gap by 3% on average."}, "notes": ["The onsets share the error of HSE06's gap. In our tests on 44 magnetic insulators of 3d metals, HSE06 missed the measured gap, mostly an edge of absorption, by 0.7 eV on average, and was usually too wide.", "Coordinates of k are in the reciprocal axes of the conventional cell.", "The remaining notes are on the crystal's structure and ground state.", "r²SCAN binds monovalent Cu in halides too weakly against divalent Cu and the metal, by 0.3 to 0.5 eV for each Cu atom in our tests against measurement. So it makes the real CuCl, CuBr and CuI unstable, and halides with less Cu too stable.", "Without a U, the gap in r²SCAN+rVV10 of a compound with moments on an open d shell can be several times too narrow.", "r²SCAN+rVV10 can choose the wrong magnetic order, or give one to a crystal that really has none."], "caution": "Some of these results are doubtful; see the notes after them.", "values": {"refractive_index_at_long_wavelengths": 1.69, "electronic_permittivity": 2.87, "refractive_index_at_589_nm": 1.71, "refractive_index_at_589_nm_by_polarisation": {"across c": 1.73, "along c": 1.67}, "birefringence_at_long_wavelengths": 0.056, "birefringence_at_589_nm": 0.06, "abbe_number": 52, "onset_of_direct_absorption_at_1_per_μm_eV": 4.67, "onset_above_band_gap_eV": 0.94, "onset_of_direct_absorption_at_10_per_μm_eV": 6.8, "direct_absorption_at_589_nm_per_μm": 0, "efficiency_of_an_ideal_solar_cell_0.5_μm_thick_by_direct_absorption_percent": 0.1}, "structure": {"cell": {"a": 9.397, "c": 8.697}, "sites": [["Cu", "2a", 0, 0, -0.0029], ["C", "8c", 0.2203, 0.2312, 0.0614], ["N", "8c", 0.0651, 0.2897, 0.8872], ["N", "8c", 0.1037, 0.1855, 0.9871], ["N", "8c", 0.1055, 0.3489, 0.3957], ["N", "8c", 0.139, 0.2518, 0.5041], ["N", "8c", 0.1622, 0.7029, 0.1662], ["H", "8c", 0.0752, 0.7459, 0.2167], ["H", "8c", 0.0736, 0.1684, 0.5314], ["H", "8c", 0.1215, 0.7105, 0.7223], ["Cl", "2a", 0, 0, 0.2923], ["Cl", "2a", 0, 0, 0.6813]], "relaxed_in": "r²SCAN+rVV10", "starting_structure": "a measured one from the Crystallography Open Database"}, "ground_state": {"method": "r²SCAN+rVV10", "program": "dft", "energy_above_hull_meV_per_atom": 229, "magnetic_order": "ferromagnetic", "kind_of_order_is_decided_in_this_method": false}, "notes_on_the_results": {"notes": ["Every transition is moved up by 2.35 eV, which makes the least direct gap 3.75 eV, as in HSE06. That is also its band gap, to within 0.02 eV.", "The transition across r²SCAN+rVV10's least direct gap, at a point near k = (0, 0, 0.47), is forbidden or nearly so: its Kane energy 2|p|²/m is under 0.01 eV. No transition at that point up to 3.0 eV higher has a mean Kane energy of 1 eV.", "Direct absorption that is under 1 per μm, but can still matter in a thick piece, begins at the least direct gap of 3.75 eV.", "Some polarisation reaches 1 per μm at 4.66 eV, but from 4.74 to 5.15 eV none does, and only at 5.93 eV do they all. By axis, it is first reached at 4.66 eV across c and 5.90 eV along c. In between, the strongest absorption falls back to 0.00 per μm, at 5.43 eV.", "Up to 11 eV, the mean ε₂, smoothed by 0.1 eV, has peaks of 0.12 at 5.2 eV, 3.1 at 7.1 eV, 5.8 at 8.6 eV and 3.1 at 10.5 eV.", "The shift exceeds the gap that it corrects, so the strength of the absorption near the edge is uncertain. Where that absorption is strong, the index is uncertain too, even at long wavelengths. In a magnet one shift for all transitions is crude, and those within an ion's own shell, which colour many such crystals, are missing.", "A weaker band lies below the main absorption, and the onset at 1 per μm may be either's.", "The remaining notes are on the crystal's structure and ground state.", "The magnetic order is undecided, since the lowest states are too close to rank with confidence. The spins lie 7.9 Å or more apart and hardly couple, so they would be paramagnetic at all but the lowest temperatures."]}, "run_times": {"this_property": ["HSE06 single point with band energies (78 atoms, 8 k-points, bands at 3 k-points, spin-polarised): 1.9 min on 32 vCPUs (Intel Xeon).", "r²SCAN+rVV10 single point with independent-particle optics (78 atoms, 54 k-points, 349 bands, k·p interpolation between the k-points, spin-polarised): 5.1 min on 16 vCPUs (Intel Xeon).", "r²SCAN+rVV10 single point with independent-particle optics (78 atoms, 54 k-points, 1 k-point for the optics, 93 empty bands, spin-polarised): 3.3 min on 16 vCPUs (Intel Xeon).", "Together these used 3.2 vCPU-hours."]}}